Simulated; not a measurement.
{"formula": "Tl2PbHgCl6", "space_group": "R3", "property": "effective masses", "method": {"name": "r²SCAN+rVV10 without spin–orbit coupling or phonons, as the bare bands' conductivity masses, averaged over each edge's carriers at 300 K", "program": "The DFT code and BoltzTraP2 26.3.1", "known_error": "In our tests against HSE06 with spin–orbit coupling, r²SCAN's mean masses were 8% off for the electrons of 12 semiconductors and 13% off for the holes of nine, which were mostly too light."}, "notes": ["A carrier's mass is the harmonic mean over directions.", "The distance to the next band is the least at one k-point, among the states within 0.1 eV of the edge.", "Spin–orbit coupling on its heavy atoms can change the masses markedly.", "Coordinates of k are in the reciprocal axes of the conventional cell.", "The remaining notes are on the crystal's structure and ground state.", "Without spin–orbit coupling, the gap in r²SCAN+rVV10 of a halide of Tl or Pb is typically about 10% too narrow.", "With spin–orbit coupling a gap in r²SCAN+rVV10 is usually too narrow, so it needn't be nearer the real one than the gap without."], "values": {"electron_mass_mₑ": 0.47, "electron_masses_by_direction_mₑ": {"in the ab plane": 0.44, "along c": 0.54}, "electron_density_of_states_mass_mₑ": 0.98, "effective_density_of_conduction_states_at_300_K_per_cm3": 2.4e+19, "conduction_bottom_at": "zone-boundary point k = (0.5, 0, 0.5)", "distance_to_the_next_conduction_band_eV": 2.1, "hole_mass_mₑ": 0.82, "hole_masses_by_direction_mₑ": {"in the ab plane": 0.79, "along c": 0.89}, "hole_density_of_states_mass_mₑ": 2.2, "effective_density_of_valence_states_at_300_K_per_cm3": 8.1e+19, "valence_top_at": "zone-boundary point k = (0, 0.5, 1)", "distance_to_the_next_valence_band_eV": 0.64}, "structure": {"cell": {"a": 7.638, "c": 17.85}, "sites": [["Tl", "3a", 0, 0, 0], ["Tl", "3a", 0, 0, 0.4963], ["Pb", "3a", 0, 0, 0.7324], ["Hg", "3a", 0, 0, 0.2326], ["Cl", "9b", 0.0798, 0.332, 0.3045], ["Cl", "9b", 0.0906, 0.7283, 0.8067]], "relaxed_in": "r²SCAN+rVV10", "starting_structure": "a calculated one from the Alexandria database"}, "ground_state": {"method": "r²SCAN+rVV10", "program": "dft", "energy_above_hull_meV_per_atom": 60, "magnetic_order": "none"}, "run_times": {"this_property": ["r²SCAN+rVV10 single point with band energies (10 atoms, 3×3×3 k-mesh, bands at 40 k-points): 33 s on 4 vCPUs (Intel Xeon).", "r²SCAN+rVV10 single point with band energies, 5 runs (10 atoms, 3×3×3 k-mesh): from 19 s (bands at 261 k-points) to 28 s (bands at 320 k-points) on 16 vCPUs (Intel Xeon), summing to 2.0 min.", "BoltzTraP2, band interpolation and Boltzmann transport (10 atoms, 2 bands, 781 irreducible k-points): 22 s on 4 vCPUs (Intel Xeon).", "Together these used 35 vCPU-minutes."]}}